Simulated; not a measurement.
{"formula": "Sc3S2", "space_group": "R-3m", "property": "optical response and colour of a metal", "method": {"name": "r²SCAN", "program": "dft", "known_error": "In our tests on 21 metals, its reflectance near 633 nm missed the measured one by 4 percentage points in the median, but by 19 to 28 in copper, TiN and AuAl₂, and in an earlier test by 38 in VN."}, "notes": ["The spectrum is that of independent particles, without local fields or spin–orbit coupling. The free electrons' damping isn't calculated, but taken as 0.1 eV. The transitions between bands are smeared by 0.1 eV, and their lifetimes, which would smooth peaks and dips, are left out.", "A reflectance is a flat surface's at normal incidence, and the colour is that of its mirror reflection in daylight. They and ε are means over polarisations. The film is free-standing and has that mean ε, and the sunlight is AM1.5G. The sphere is far smaller than the wavelength, and a value for a range is a mean over photon energy.", "These are the figures of the magnetic order that is given, and can change much with that order. The plasma energy and colour can be far off if the moments are false.", "The lowest plasmon is taken as the first energy at which ε₁ rises through zero with an ε₂ under 2, or under 5 if that zero is sharp. The strongest peak of energy loss can lie far higher. Over 8 eV ε₁ often grazes zero, so the plasmon can be many eV wide, and another zero could have counted. Its energy hasn't been tested against measurement."], "caution": "The crystal's structure or ground state is in some doubt; see the notes after the results.", "structure": {"cell": {"a": 3.587, "c": 26.326}, "sites": [["Sc", "3a", 0, 0, 0], ["Sc", "6c", 0, 0, 0.2157], ["S", "6c", 0, 0, 0.392]], "relaxed_in": "r²SCAN", "starting_structure": "a calculated one from the Alexandria database"}, "values": {"unscreened_plasma_energy_of_free_electrons_eV": 2.66, "least_unscreened_plasma_energy_over_polarisations_eV": 2.58, "polarisation_of_plasmon_and_onset": "none, as they are those of the mean ε", "lowest_plasmon_eV": 12.42, "interband_onset_eV": null, "reflectance_percent": {"450 nm": 33, "550 nm": 49, "633 nm": 59, "650 nm": 59}, "permittivity_at_633_nm": {"ε1": -6.4, "ε2": 10}, "interband_ε2": {"0.5 eV": 48, "0.75 eV": 38, "1 eV": 38, "1.25 eV": 24, "1.5 eV": 17, "2 eV": 9.6, "3 eV": 5.1, "5 eV": 4.4}, "plasmonic_quality_−ε1/ε2_at_633_nm": 0.61, "colour_CIELAB": {"L*": 76, "a*": 4, "b*": 19, "C*": 19}, "sunlight_absorbed_by_an_opaque_piece_percent": 45, "daylight_through_a_10_nm_film_percent": 49, "width_of_hyperbolic_range_eV": 0.0, "absorption_of_a_small_sphere_in_water_um2_per_um3": {"400 to 700 nm": 33, "700 to 1350 nm": 6.9}, "mean_interband_ε2_from_800_to_2500_nm": 32}, "ground_state": {"method": "r²SCAN", "program": "dft", "energy_above_hull_meV_per_atom": 8, "magnetic_order": "ferromagnetic"}, "notes_on_the_results": {"notes": ["The free electrons' plasma energy is 2.66 eV (2.6 across c and 2.8 along c). The mean ε₁ first rises through zero at 0.66 eV, but with an ε₂ of 39 that is too damped to count as a plasmon. The lowest zero that is sharp, or has little loss, is the plasmon at 12.42 eV.", "Up to 8 eV, the mean ε₂ of the transitions between bands has a local peak of 6.2 at 5.8 eV. It is already over 1 at 0.3 eV, the lowest energy that is looked at, so no onset is given. A clear window, in which it stays under 1 just above the plasmon, is looked for only where the plasmon lies under 5 eV.", "At 633 nm, depending on the polarisation, it reflects 57% across c and 63% along c, a contrast of 5 points by the unrounded values.", "Between 0.5 and 5 eV, a small sphere of it in water absorbs with its most prominent peak at 2.59 eV, where its cross-section for each volume is 41 μm² per μm³ and ε is −1.1 + 4.9i for the polarisation that absorbs most. The sphere's plasmon needs ε₁ near −3.5 and a small ε₂.", "From 7.39 eV to 8 eV, the highest that is looked at, ε₁ is negative for one polarisation and positive for another, and that is the widest of several such stretches. But to count as hyperbolic it has to be larger in size than ε₂ in both, and no such range is 0.05 eV wide. Within that stretch it comes nearest at 7.60 eV, where ε is 0.61 + 4.5i across c and −0.76 + 5.6i along c.", "The remaining notes are on the crystal's structure and ground state.", "DFT often gives a metal weak moments that the real one lacks, so this one's may not be real."]}, "run_times": {"this_property": ["r²SCAN single point with independent-particle optics (5 atoms, 968 k-points, 44 empty bands, spin-polarised): 12 min on 4 vCPUs (AMD EPYC)."]}}